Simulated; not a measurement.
{"material": "A free film of α-PbO₂-type (Pbcn) TiO2 with (110) faces, 4 layers of cations thick, at its crystal's own lattice, with 3 × (H2O taken up) on each face of the cell", "series": ["A free film of α-PbO₂-type (Pbcn) TiO2 with (110) faces, 4 layers of cations thick, at its crystal's own lattice, with both faces ended alike. What changes is the ending.", "A free film of α-PbO₂-type (Pbcn) TiO2 with (110) faces, 4 layers of cations thick, at its crystal's own lattice, with n × (H2O taken up) on each face of the cell. What changes is the number n.", "A free film of a compound in the phase α-PbO₂-type (Pbcn) with (110) faces, 4 layers of cations thick, at its crystal's own lattice, with 3 × (H2O taken up) on each face of the cell. What changes is the compound."], "method": "Plane-wave PAW DFT in VASP 6.6.1, with static nuclei and a 600 eV cutoff, on a neutral periodic film of Ti16O38H12 with 14 Å of vacuum and a dipole correction. It was cut from the crystal's r²SCAN+rVV10 structure (indexed on a cell of 4.535, 5.497 and 4.885 Å at 90.0°, 90.0° and 90.0°), with a face of 4.885 × 7.126 Å at 90.0°. Energies are on a 3×1 k-mesh that is shifted off Γ. Levels are on a 4×2 one with Γ, which can miss a band's edge, and so are HSE06's energies, as differences from r²SCAN+rVV10's. One-shot HSE06 is HSE06's energy and levels on r²SCAN+rVV10's orbitals, without self-consistency. There is no vibrational energy, substrate or electrode. The learned potential PET-MAD, with an electrostatic term of ours, relaxed 890 arrangements of a face on 2 cuts of the crystal, with the inside held, and then 64 whole films. It also relaxed 6 starts made from the forms that like films take at another thickness or strain, in a smaller cell or in a like compound. With steps from PET-MAD, r²SCAN+rVV10 relaxed 4 structures, and this is the lowest that keeps the phase. The others ended +0.02, +0.03 and +0.03 eV from it. No larger cell was searched, and no other phase unless this film or a like one fell into it. Every atom was free, with no symmetry. The other functionals' values are single points on that structure and on its crystal's. By our own marks, a film keeps its phase if at most a twentieth of its middle layers' bonds break, as few are new, and as vectors they lie within 0.35 Å of the crystal's on average. A bond that moves by over 1.2 Å counts as broken.", "known_errors": ["r²SCAN+rVV10's adsorption energies of water, with no vibrations, against 10 heats measured on oxides' powders: 39% off on average (our mark is 25%), and 10 are too large in size; the changes between them are 59% off (mark 50%), and 26 of 33 go the right way. This missed our marks.", "r²SCAN+rVV10's adsorption energies of water and ammonia, with no vibrations, against 6 from thermal desorption off single faces of TiO2 and MgO: 24% off on average (our mark is 25%), and 5 are too large in size; the changes between them are 40% off (mark 50%), and 6 of 6 go the right way. This met our marks.", "r²SCAN+rVV10's surface energies with water, against 7 measured on powders: 62% off on average (our mark is 25%), and 0 are too large in size; the changes between them are 92% off (mark 50%), and 13 of 17 go the right way. This missed our marks.", "The crystals' ionisation energies in HSE06, one-shot or self-consistent, against 9 from photoemission on oxides and GaN: 7% off on average (our mark is 10%), and 3 are too large in size; the changes between them are 71% off (mark 50%), and 24 of 27 go the right way. This missed our marks.", "A search with twice the effort, from another seed, found a lower form, by over 0.02 J/m², in 3 of 34 films with an ending or moved ions that keep their phase. The largest gain was 0.09 J/m², or 8% of their mean surface energy.", "The records give the forms so found, but a film with no such start may have missed as much.", "With hydrogen on the faces, the levels depend on which of several nearly tied arrangements is lowest. In 33 of our first 94 watered films with several forms, those within 0.1 eV of each other differed by over 0.5 eV in the vacuum's step, and by up to 1.9 eV, or 30% of an ionisation energy.", "In PBEsol, Quantum ESPRESSO's energies for each area differ from VASP's by 1.1% on average, in 82 of our bare films.", "On average over the 83 of our bare TiO2 films that had both, one-shot HSE06 differs from self-consistent HSE06 by 1.2% in the energy for each area, -0.04 eV (-0.4%) in the ionisation energy and +0.40 eV (+10.1%) in the gap.", "All these functionals put the anatase, brookite and α-PbO₂-type crystals under rutile, but calorimetry has the first two 27 and 7 meV per cation over it (Ranade et al., 2002), so comparisons of TiO2's phases are biased against rutile."], "doubts": ["Some of these results are doubtful; see the notes after them."], "thickness_at_the_crystal's_density_nm": 1.4, "r²SCAN+rVV10_phase": "Of the 60 bonds that its middle has as cut, it has broken 0, and it has made 0 new. As vectors they lie 0.01 Å from the crystal's. The coordination there is 5.6. So it keeps its phase.", "energies": {"about": "The film's energy over that of its crystal and the gases, for the area of its two faces, so it's their mean. The cell takes up 6 H2O, as free molecules at 0 K.", "surface_energy_J_per_m2": {"r²SCAN+rVV10": -0.336, "r²SCAN": -0.373, "PBEsol": -0.453, "LDA": -0.742, "one-shot HSE06": -0.294}, "the_compound's_usual_phase": "rutile (P4₂/mnm)", "the_film's_energy_over_that_phase's_crystal_and_the_gases_meV_per_cation": {"r²SCAN+rVV10": -118.0, "r²SCAN": -120.8, "PBEsol": -146.0, "LDA": -229.9, "one-shot HSE06": -88.6}, "its_own_crystal's_part_of_that_meV_per_cation": {"r²SCAN+rVV10": -26.6, "r²SCAN": -19.5, "PBEsol": -23.0, "LDA": -28.2, "one-shot HSE06": -8.7}, "coverage": "8.62 × (H2O taken up) per nm²", "energy_of_the_change_from_the_bare_film_eV": {"for": "each (H2O taken up)", "r²SCAN+rVV10": -1.252, "r²SCAN": -1.118, "PBEsol": -1.071, "LDA": -1.398, "one-shot HSE06": -0.938, "methods_agree_on_the_sign": "yes"}}, "r²SCAN+rVV10_stress": {"about": "The film's stress beyond its crystal's, as the mean of its two faces. It's positive where a face would shrink, and x is along the cell's first axis.", "surface_stress_N_per_m": {"xx": -0.34, "yy": -0.04, "xy": 0.07}}, "levels_eV": {"the_top's_vacuum_over_the_bottom's": {"r²SCAN+rVV10": 0.4, "r²SCAN": 0.4, "PBEsol": 0.4, "LDA": 0.41}, "about_the_edges": "Against the vacuum beside each face. The film's own edges are its last filled and first empty levels, wherever in the film they lie. The crystal's edges are those of the bulk, placed by the mean potential at the middle layers' cations, so they leave out surface states and confinement.", "the_film's_own_edges": {"r²SCAN+rVV10": {"top": {"ionisation_energy": 7.33, "electron_affinity": 4.13}, "bottom": {"ionisation_energy": 6.93, "electron_affinity": 3.73}, "gap": 3.2}, "one-shot HSE06": {"top": {"ionisation_energy": 8.04, "electron_affinity": 3.26}, "bottom": {"ionisation_energy": 7.63, "electron_affinity": 2.85}, "gap": 4.78}}, "the_crystal's_edges": {"r²SCAN+rVV10": {"top": {"ionisation_energy": 7.24, "electron_affinity": 4.19}, "bottom": {"ionisation_energy": 6.84, "electron_affinity": 3.78}, "gap": 3.05}, "one-shot HSE06": {"top": {"ionisation_energy": 7.91, "electron_affinity": 3.32}, "bottom": {"ionisation_energy": 7.51, "electron_affinity": 2.91}, "gap": 4.59}}, "change_in_the_crystal's_ionisation_energy_from_the_bare_film_as_the_faces'_mean": {"r²SCAN+rVV10": -0.46, "one-shot HSE06": -0.45, "methods_agree_on_the_sign": "yes"}}, "r²SCAN+rVV10_structure": {"about": "Coordinations are Hoppe's effective ones, with their weighted bond lengths. An anion's charge is Bader's, with its hydrogens'. A face's anions are those down to 1.2 Å under its outer layer of cations.", "space_group_within_0.05_A": "P1", "its_cut_leaves_two_like_faces": true, "the_crystal": {"coordination": 5.6, "bond_A": 1.941, "bader_charge_e": 2.36, "anions": ["8 O on 3 cations at 1.97 Å, -1.18 e"]}, "layers_of_cations_from_the_top": {"coordination": [5.6, 5.6, 5.6, 5.5], "bond_A": [1.939, 1.941, 1.941, 1.937], "bader_charge_e": [2.36, 2.35, 2.35, 2.35]}, "spacings_between_them_A": [3.497, 3.5, 3.501], "their_changes_from_the_crystal's_percent": [0.0, 0.1, 0.1], "each_face's_anions_and_any_foreign_ones_inside": {"top": ["4 O on 3 cations at 1.97 Å, -1.18 e", "2 OH on 1 cation at 1.87 Å, -0.57 e", "2 OH on 2 cations at 2.00 Å, -0.61 e", "1 OH2 on 0 cations, +0.01 e"], "bottom": ["4 O on 3 cations at 1.97 Å, -1.18 e", "2 OH on 1 cation at 1.84 Å, -0.55 e", "2 OH on 2 cations at 2.04 Å, -0.61 e", "1 OH2 on 0 cations, +0.02 e"]}, "cell_A": [[4.885, 0.0, 0.0], [0.0, 7.126, 0.0], [0.0, 0.0, 32.3]], "fractional_positions": {"O": "0.8145 0.9267 0.7840; 0.3528 0.1209 0.7576; 0.1093 0.5896 0.7545; 0.9175 0.2671 0.7194; 0.5725 0.7673 0.7185; 0.0717 0.9009 0.6965; 0.4191 0.4017 0.6957; 0.5797 0.0786 0.6712; 0.9178 0.5772 0.6705; 0.0781 0.2134 0.6455; 0.4180 0.7174 0.6453; 0.9198 0.8575 0.6119; 0.5771 0.3576 0.6118; 0.0787 0.4967 0.5867; 0.4188 0.9971 0.5867; 0.9176 0.1716 0.5623; 0.5797 0.6716 0.5623; 0.0802 0.8113 0.5369; 0.4170 0.3112 0.5368; 0.5796 0.9525 0.5037; 0.9171 0.4522 0.5037; 0.4173 0.5924 0.4783; 0.0798 0.0925 0.4782; 0.9178 0.7674 0.4540; 0.5788 0.2665 0.4540; 0.4186 0.9071 0.4285; 0.0783 0.4073 0.4284; 0.5782 0.5453 0.3956; 0.9183 0.0503 0.3952; 0.0792 0.6907 0.3703; 0.4136 0.1879 0.3691; 0.5767 0.8643 0.3454; 0.9185 0.3640 0.3443; 0.4189 0.5056 0.3205; 0.0769 0.0033 0.3185; 0.9218 0.6649 0.2889; 0.5844 0.1457 0.2865; 0.7317 0.4242 0.2343", "H": "0.6600 0.0124 0.7797; 0.9739 0.9970 0.7748; 0.3481 0.2410 0.7714; 0.0088 0.6803 0.7710; 0.6595 0.8122 0.7443; 0.9433 0.3726 0.7385; 0.2811 0.5676 0.3033; 0.0371 0.8962 0.3002; 0.3916 0.1107 0.2881; 0.8599 0.5846 0.2652; 0.6694 0.3215 0.2525; 0.8634 0.3679 0.2160", "Ti": "0.2500 0.6336 0.7024; 0.2492 0.1308 0.7012; 0.7475 0.3464 0.6639; 0.7481 0.8441 0.6634; 0.2482 0.2294 0.5937; 0.2491 0.7292 0.5934; 0.7479 0.4380 0.5555; 0.7486 0.9388 0.5553; 0.2489 0.8255 0.4852; 0.2490 0.3256 0.4851; 0.7486 0.5341 0.4472; 0.7512 0.0347 0.4469; 0.2507 0.9231 0.3771; 0.2475 0.4211 0.3766; 0.7499 0.6332 0.3392; 0.7464 0.1331 0.3378"}}, "notes_on_the_results": {"doubts": ["Some of its molecules are on no cation, and can turn at little cost, so its levels and the vacuum's step are those of just one of many nearly tied arrangements."]}, "run_times": ["a crystal's r²SCAN+rVV10 relaxation in VASP, with steps from PET-MAD (12 atoms): 394 s on 16 vCPUs (AMD EPYC).", "a search of the faces with the learned potential PET-MAD, 7 runs (48 to 66 atoms): 140 to 454 s each on 16 vCPUs (AMD EPYC, Intel Xeon).", "a film's r²SCAN+rVV10 relaxation in VASP, with steps from PET-MAD, 5 runs (48 to 66 atoms): 607 to 1,895 s each on 16 vCPUs (AMD EPYC).", "relaxations with the learned potential PET-MAD, 5 runs (48 to 66 atoms): 17 to 57 s each on 8 vCPUs (AMD EPYC, Intel Xeon).", "a film's single points in VASP, in r²SCAN+rVV10, r²SCAN, PBEsol and the LDA, with Bader's charges by critic2, 2 runs (48 to 66 atoms): 992 to 2,146 s each on 16 vCPUs (AMD EPYC).", "a film's one-shot HSE06 single point in VASP, after one in r²SCAN+rVV10, 2 runs (48 to 66 atoms): 1,323 to 2,663 s each on 16 vCPUs (AMD EPYC).", "a crystal's single points in VASP, in r²SCAN+rVV10, r²SCAN, PBEsol and the LDA, with Bader's charges by critic2, 2 runs (6 to 12 atoms): 170 to 214 s each on 8 vCPUs (AMD EPYC).", "a crystal's one-shot HSE06 single point in VASP, after one in r²SCAN+rVV10, 2 runs (12 atoms): 201 to 297 s each on 16 vCPUs (AMD EPYC, Intel Xeon).", "a crystal's single points in VASP, in r²SCAN+rVV10, r²SCAN, PBEsol and the LDA, with Bader's charges by critic2 (12 atoms): 270 s on 16 vCPUs (AMD EPYC).", "a crystal's r²SCAN+rVV10 relaxation in VASP, with steps from PET-MAD (6 atoms): 218 s on 8 vCPUs (AMD EPYC).", "a crystal's one-shot HSE06 single point in VASP, after one in r²SCAN+rVV10 (6 atoms): 351 s on 8 vCPUs (AMD EPYC).", "a molecule's r²SCAN+rVV10 relaxation in VASP, and its single points in the other functionals (3 atoms): 457 s on 16 vCPUs (AMD EPYC)."]}